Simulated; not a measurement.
{"formula": "Sr3BN3", "space_group": "P4/mmm", "property": "point defect", "of": {"defect": "Be on B's site"}, "method": {"name": "HSE06 supercell at one k-point, with the atoms held where r²SCAN left them after a search in PBEsol, and corrected for its size", "program": "VASP 6.6.1, with our DFT code for the band gap and the permittivities, and pydefect 0.10.1 for the correction"}, "notes": ["Charges from +1 to −1 were calculated, in a supercell of 56 atoms whose images lie 10.8 Å apart. There, at one mean-value k-point, away from Γ, VASP relaxed six defect structures with PBEsol, and then, with r²SCAN, the best at each charge that the defect held. A relaxation stops, often at its first step in the second functional, once it is predicted to gain under 4 meV more in the first or 8 meV in the second, and that gain is counted. One that runs out of steps may have up to 50 meV left. The size correction (after Kumagai and Oba) uses a static permittivity of 17 to 21 by axis.", "Only the nearest neighbours are listed, so longer bonds may be left out.", "A shallow level's depth isn't the hybrid's own, since the model takes its mass and permittivity from the study in r²SCAN."], "caution": "Some of these results are doubtful; see the notes after them.", "values": {"host_band_gap_eV": 1.33, "stable_charges": [0, -1], "transition_levels": [{"charges": "0/-1", "above_valence_band_eV": 0.03, "below_conduction_band_eV": 1.3, "kind": "shallow acceptor"}]}, "structure": {"cell": {"a": 3.825, "c": 8.395}, "sites": [["Sr", "1a", 0, 0, 0], ["Sr", "2h", 0.5, 0.5, 0.2858], ["B", "1b", 0, 0, 0.5], ["N", "1c", 0.5, 0.5, 0], ["N", "2g", 0, 0, 0.3392]], "relaxed_in": "r²SCAN", "starting_structure": "a calculated one from the Open Quantum Materials Database"}, "ground_state": {"method": "r²SCAN", "program": "our DFT code", "energy_above_hull_meV_per_atom": 0, "magnetic_order": "none"}, "notes_on_the_results": {"notes": ["VASP then ran HSE06 on two of the defect's structures and on the perfect cell, with the atoms held. Those are the states that were stable in r²SCAN or might become so, and the hybrid hasn't tested any other charge. The valence-band top is the perfect cell's highest level, moved by r²SCAN's step from its k-point to the true top, and the gap of 1.3 eV is HSE06's by our DFT code.", "As the Fermi level rises through the gap, the defect's charge goes from 0 to −1. (0/−1) is shallow: no deeper state of its hole was found, and a hydrogen-like model with a calculated band mass of 0.82 free-electron masses binds it by roughly 0.03 eV. No positive state was found to be stable in the gap.", "Counting from the valence-band top, the study from r²SCAN's energies, in the same gap, has (0/−1) shallow, about 0.03 eV from the valence-band top by a hydrogen-like model.", "At a charge of −1, it has 2 N at 1.52 Å, where B had 2 N at 1.35 Å.", "In HSE06 some of the charge is in a band at a charge of 0, so that state is left out.", "These further numbers aren't settled. A state at a charge of 0 isn't counted, since some of the charge is in a band. If it is counted, then by HSE06's own states, at 0 and −1, (0/−1) lies 0.08 eV above the valence-band top. The energy of so spread a hole depends on the cell. At its one k-point, the perfect crystal's highest filled level lies 0.17 eV below the valence-band top, and the hole gains up to 0.13 eV by exchange with itself.", "The remaining notes are on the crystal's structure and ground state.", "At its size, the gap in r²SCAN is typically 20 to 40% too narrow, by our tests, and can be under half the real one."], "on_the_method": {"known_error": "Only two deep acceptors' levels were checked, which were 0.06 and 0.13 eV deeper than measured."}}, "run_times": {"this_property": ["Our DFT code, r²SCAN single point (7 atoms, 72 k-points): 6 s on 4 vCPUs (Intel Xeon).", "Our DFT code, HSE06 single point (7 atoms, 128 k-points): 18 s on 16 vCPUs (Intel Xeon).", "Our DFT code, r²SCAN single point with band energies (7 atoms, 144 k-points, bands at 4 k-points): 8 s on 4 vCPUs (Intel Xeon).", "Our DFT code, r²SCAN DFPT Γ-point phonons, permittivity and Born charges with their ground state (7 atoms, 192 k-points, 605-point k-mesh for the density and further k-points of its own for the field's response): 23 s on 16 vCPUs (AMD EPYC).", "pydefect, finite-size charge corrections, 6 runs: 2 to 3 s each on 4 vCPUs, summing to 15 s.", "Its runs, timed or not, include those on the perfect crystal, and the semilocal search for the defect's structures."]}}